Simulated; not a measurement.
{"material": "BiLuO₃/BaZr₀.₇₅Ti₀.₂₅O₃ on BaZr₀.₇₅Ti₀.₂₅O₃(001)", "family": "junctions of perovskite oxides", "design": {"substrate": "BaZr0.75Ti0.25O3", "face": "001", "first": "BiLuO3", "second": "BaZr0.75Ti0.25O3"}, "junction": "BiLuO₃/BaZr₀.₇₅Ti₀.₂₅O₃ on BaZr₀.₇₅Ti₀.₂₅O₃(001)", "structure": "perovskite", "substrate": "BaZr₀.₇₅Ti₀.₂₅O₃", "face": "(001)", "method": {"program": "dft", "version": "0.2.0 for most permittivities and relaxations of superlattices", "settings": "PAW at 520 eV. Each layer is relaxed in r²SCAN as a strained bulk crystal. Its band edges are those of a dielectric-dependent hybrid, which is PBE0 with its share of exact exchange set once to the inverse of the layer's electronic permittivity in r²SCAN. r²SCAN adds the shifts from a finer k-mesh and from spin–orbit coupling. The potentials at the atoms of an r²SCAN superlattice line up the two layers, whose middles are held while the interfaces relax, and the barriers are the mean of its two interfaces'."}, "check_against_measurements": {"summary": "The barrier for holes was compared with five measured junctions (Schafranek et al., 2011; Treske et al., 2015; Baniecki et al., 2017; Kim et al., 2019; Hoffmann et al., 2026), which are too few for a verdict. Two of the five are photoemission values that their authors think 0.3 and 0.4 eV too small, and two more junctions were left out since laboratories disagree. Its mean error was 0.58 eV in a value, more than the measured values' mean size of 0.34 eV, and 0.43 eV in a change between two junctions, which beats predicting no change (0.73 eV) only through one of the five. Two barriers calculated as 1.1 eV were measured as 0.16 and 0.30 eV, and one calculated as −0.54 eV as 0.15 eV. HSE06, which hadn't been chosen beforehand, did better on the same five, with 0.37 eV in a value and 0.16 eV in a change. The barrier for electrons did worse than predicting no change, with a mean error of 1.2 eV on six junctions, whose values were derived from valence offsets and gaps, or from tunnelling fits that their authors call underestimates (Kim et al., 2017 and 2019; Cho et al., 2021). Alloys and the gaps are unchecked.", "properties": {"barrier for holes": {"bar": "missed, with too few cases, an error in a change of 0.43 eV, against a bar of 0.35 and 0.73 for predicting no change, and an error in a value of 0.58 eV, against a bar of 0.17", "least_change_taken_as_resolved": "0.75 eV"}}, "failed": {"barrier for electrons": "an error in a change of 0.83 eV, against a bar of 0.13 and 0.27 for predicting no change"}}, "warnings": "An alloy is one small ordered cell, the interfaces are undoped, and the atoms don't vibrate. Whether a layer could be grown, or would relax its strain, separate or take another structure, is untested. Each bulk layer keeps a centre of inversion, so a ferroelectric is calculated unpolarised. The superlattice's free planes can polarise. In five junctions with a titanate, barring their moves in the plane changed the r²SCAN line-up by up to 0.05 eV. Relaxed in the DFT code's r²SCAN, eleven alloys' lattice constants lay from 0.1% below to 0.8% above the interpolated ones, so an alloy's strains can be out by that much. Two B cations in equal amounts are in rock-salt order, whose gap may be far from a random alloy's. The layers share an AO plane at one interface and a BO₂ plane at the other, and the barriers are the mean of the two. Those planes leave no charge even where the cations' valences differ, so any electron gas is left out.", "definitions": "The barrier for electrons is the second layer's conduction edge less the first's, and that for holes is the first's valence edge less the second's. Of the four methods, the last is the result, and the only one that the check against measurements speaks of. The substrate only sets the lattice in the plane. Strain is positive under tension, against a lattice that in an alloy is interpolated linearly between calculated ones.", "barriers_from_the_first_layer_into_the_second_eV": {"r²SCAN": {"electrons": -1.134, "holes": 0.749}, "HSE06": {"electrons": -0.94, "holes": 1.005}, "dielectric-dependent hybrid": {"electrons": -0.894, "holes": 1.078}, "that hybrid with spin–orbit coupling": {"electrons": -0.366, "holes": 1.064}}, "calculated_alignment": "staggered (type II)", "layers": [{"material": "BiLuO₃", "is_an_ordered_model_of_an_alloy": false, "strains_along_the_cell_vectors_in_the_plane_percent": [-0.2, -0.2], "principal_strains_in_the_plane_percent": [-0.2, -0.2], "strain_along_the_growth_percent": -0.21, "mean_bonds_A": {"Lu–O": 2.23}, "mean_B_O_B_angles_degrees": {"in the plane": 138.0, "across the plane": 135.8}, "electronic_permittivity_r2scan": 5.45, "share_of_exact_exchange": 0.184, "orbitals_of_the_edges_r2scan": {"valence": {"O 2p": 0.769, "Lu 4f": 0.032, "Bi 6s": 0.181, "Bi 6p": 0.014}, "conduction": {"O 2s": 0.154, "O 2p": 0.152, "Lu 5s": 0.007, "Lu 6s": 0.025, "Lu 5d": 0.136, "Bi 6p": 0.527}}, "gap_eV": {"r²SCAN": 3.203, "HSE06": 3.828, "dielectric-dependent hybrid": 4.077, "that hybrid with spin–orbit coupling": 3.557}, "structure_before_relaxing_A": {"symbols": ["O", "O", "O", "O", "O", "O", "O", "O", "O", "O", "O", "O", "Lu", "Lu", "Lu", "Lu", "Bi", "Bi", "Bi", "Bi"], "cell": [[5.872, 0.0, 0.0], [0.0, 5.872, 0.0], [0.0, 0.0, 8.331199]], "positions": [[1.3212, 1.6148, -0.208286], [4.2572, 1.3212, 0.208286], [1.6148, 4.5508, -0.208286], [4.5508, 4.2572, 0.208286], [0.293592, 0.0, 2.0828], [2.642408, 2.936, 2.0828], [1.3212, 1.6148, 4.373885], [4.2572, 1.3212, 3.957314], [1.6148, 4.5508, 4.373885], [4.5508, 4.2572, 3.957314], [-0.293592, 0.0, 6.248399], [3.229592, 2.936, 6.248399], [0.0, 0.0, 0.0], [2.936, 2.936, 0.0], [0.0, 0.0, 4.165599], [2.936, 2.936, 4.165599], [2.936, 0.0, 2.0828], [0.0, 2.936, 2.0828], [2.936, 0.0, 6.248399], [0.0, 2.936, 6.248399]]}, "structure_after_relaxing_A": {"symbols": ["O", "O", "O", "O", "O", "O", "O", "O", "O", "O", "O", "O", "Lu", "Lu", "Lu", "Lu", "Bi", "Bi", "Bi", "Bi"], "cell": [[5.872, 0.0, 0.0], [0.0, 5.872, 0.0], [0.0, 0.0, 8.303848]], "positions": [[1.03384, 1.869703, 7.76834], [3.96984, 1.066297, 0.535508], [1.90216, 4.805703, 7.76834], [4.83816, 4.002297, 0.535508], [0.809324, 0.235778, 2.075962], [2.126676, 3.171778, 2.075962], [1.03384, 1.869703, 4.687432], [3.96984, 1.066297, 3.616416], [1.90216, 4.805703, 4.687432], [4.83816, 4.002297, 3.616416], [5.062676, -0.235778, 6.227886], [3.745324, 2.700222, 6.227886], [0.0, -0.0, -0.0], [2.936, 2.936, -0.0], [0.0, 0.0, 4.151924], [2.936, 2.936, 4.151924], [2.987219, -0.192962, 2.075962], [-0.051219, 2.743038, 2.075962], [2.884781, 0.192962, 6.227886], [0.051219, 3.128962, 6.227886]]}}, {"material": "BaZr₀.₇₅Ti₀.₂₅O₃", "is_an_ordered_model_of_an_alloy": true, "strains_along_the_cell_vectors_in_the_plane_percent": [0.0, 0.0], "principal_strains_in_the_plane_percent": [0.0, 0.0], "strain_along_the_growth_percent": 0.04, "mean_bonds_A": {"Zr–O": 2.1, "Ti–O": 2.008}, "mean_B_O_B_angles_degrees": {"in the plane": 177.9, "across the plane": 180.0}, "electronic_permittivity_r2scan": 4.79, "share_of_exact_exchange": 0.209, "orbitals_of_the_edges_r2scan": {"valence": {"O 2p": 0.998}, "conduction": {"O 2p": 0.011, "Zr 4d": 0.286, "Ti 3d": 0.7}}, "gap_eV": {"r²SCAN": 2.817, "HSE06": 3.893, "dielectric-dependent hybrid": 4.261, "that hybrid with spin–orbit coupling": 4.255}, "structure_before_relaxing_A": {"symbols": ["O", "O", "O", "O", "O", "O", "O", "O", "O", "O", "O", "O", "Zr", "Zr", "Zr", "Ti", "Ba", "Ba", "Ba", "Ba"], "cell": [[5.872, 0.0, 0.0], [0.0, 5.872, 0.0], [0.0, 0.0, 8.305]], "positions": [[1.3212, 1.6148, -0.207607], [4.2572, 1.3212, 0.207607], [1.6148, 4.5508, -0.207607], [4.5508, 4.2572, 0.207607], [0.293626, 0.0, 2.07625], [2.642374, 2.936, 2.07625], [1.3212, 1.6148, 4.360107], [4.2572, 1.3212, 3.944893], [1.6148, 4.5508, 4.360107], [4.5508, 4.2572, 3.944893], [-0.293626, 0.0, 6.22875], [3.229626, 2.936, 6.22875], [0.0, 0.0, 0.0], [2.936, 2.936, 0.0], [0.0, 0.0, 4.1525], [2.936, 2.936, 4.1525], [2.936, 0.0, 2.07625], [0.0, 2.936, 2.07625], [2.936, 0.0, 6.22875], [0.0, 2.936, 6.22875]]}, "structure_after_relaxing_A": {"symbols": ["O", "O", "O", "O", "O", "O", "O", "O", "O", "O", "O", "O", "Zr", "Zr", "Zr", "Ti", "Ba", "Ba", "Ba", "Ba"], "cell": [[5.872, 0.0, 0.0], [0.0, 5.872, 0.0], [-4.1e-05, -5.2e-05, 8.307909]], "positions": [[1.423953, 1.517184, 8.307397], [4.354761, 1.423989, 0.000397], [1.517198, 4.447959, 8.307513], [4.448006, 4.354764, 0.000512], [0.000598, 7.2e-05, 2.091079], [2.935438, 2.935915, 2.16014], [1.517844, 1.503523, 4.154386], [4.368435, 1.517839, 4.15362], [1.503524, 4.35411, 4.154289], [4.354115, 4.368425, 4.153524], [5.871361, -0.000124, 6.21683], [2.936521, 2.936033, 6.147769], [-0.0, -0.0, 0.0], [2.936, 2.936, 0.0], [-2.1e-05, -2.6e-05, 4.153955], [2.935979, 2.935974, 4.153955], [2.935975, -2.7e-05, 2.122803], [-4e-06, 2.935968, 2.122812], [2.935984, -2.5e-05, 6.185106], [-3.7e-05, 2.93598, 6.185097]]}}], "superlattice": {"thicknesses_A": {"BaZr₀.₇₅Ti₀.₂₅O₃": 22.8, "BiLuO₃": 27.0}, "atoms_held": [1, 3, 6, 8, 11, 14, 17, 20, 23, 26, 29, 31, 34, 36, 39, 42, 45, 48, 51, 53, 56, 59, 63, 66, 70, 73, 76, 79, 82, 85, 89, 92, 95, 98, 102, 105, 108, 111, 115, 118], "structure_before_relaxing_A": {"symbols": ["O", "O", "O", "O", "O", "O", "O", "O", "O", "O", "O", "O", "O", "O", "O", "O", "O", "O", "O", "O", "O", "O", "O", "O", "O", "O", "O", "O", "O", "O", "O", "O", "O", "Zr", "Zr", "Zr", "Zr", "Zr", "Zr", "Zr", "Zr", "Ti", "Ti", "Ti", "Ba", "Ba", "Ba", "Ba", "Ba", "Ba", "Ba", "Ba", "Ba", "Ba", "Ba", "O", "O", "O", "O", "O", "O", "O", "O", "O", "O", "O", "O", "O", "O", "O", "O", "O", "O", "O", "O", "O", "O", "O", "O", "O", "O", "O", "O", "O", "O", "O", "O", "O", "O", "O", "O", "O", "O", "O", "Lu", "Lu", "Lu", "Lu", "Lu", "Lu", "Lu", "Lu", "Lu", "Lu", "Lu", "Lu", "Lu", "Bi", "Bi", "Bi", "Bi", "Bi", "Bi", "Bi", "Bi", "Bi", "Bi", "Bi", "Bi", "Bi"], "cell": [[5.872, 0.0, 0.0], [0.0, 5.872, 0.0], [-0.000113, -0.000143, 49.834256]], "positions": [[1.423881, 1.517093, 49.833744], [1.423953, 1.517184, 8.307397], [1.423912, 1.517132, 16.615306], [4.35472, 1.423937, 8.308306], [4.354679, 1.423885, 16.616215], [1.517126, 4.447868, 49.83386], [1.517198, 4.447959, 8.307513], [1.517157, 4.447907, 16.615422], [4.447965, 4.354712, 8.308421], [4.447924, 4.35466, 16.61633], [0.000598, 7.2e-05, 2.091079], [0.000557, 2e-05, 10.398988], [0.000516, -3.2e-05, 18.706897], [2.935438, 2.935915, 2.16014], [2.935397, 2.935863, 10.468049], [2.935356, 2.935811, 18.775958], [1.517844, 1.503523, 4.154386], [1.517803, 1.503471, 12.462295], [1.517762, 1.503419, 20.770204], [4.368435, 1.517839, 4.15362], [4.368394, 1.517787, 12.461529], [4.368353, 1.517735, 20.769438], [1.503524, 4.35411, 4.154289], [1.503483, 4.354058, 12.462198], [1.503442, 4.354006, 20.770107], [4.354115, 4.368425, 4.153524], [4.354074, 4.368373, 12.461433], [4.354033, 4.368321, 20.769342], [5.871361, 5.871876, 6.21683], [5.87132, 5.871824, 14.524739], [2.936521, 2.936033, 6.147769], [2.93648, 2.935981, 14.455678], [2.936439, 2.935929, 22.763587], [0.0, -0.0, -0.0], [5.871959, 5.871948, 8.307909], [5.871918, 5.871896, 16.615818], [2.935959, 2.935948, 8.307909], [2.935918, 2.935896, 16.615818], [5.871979, 5.871974, 4.153955], [5.871938, 5.871922, 12.461864], [5.871897, 5.87187, 20.769773], [2.935979, 2.935974, 4.153955], [2.935938, 2.935922, 12.461864], [2.935897, 2.93587, 20.769773], [2.935975, 5.871973, 2.122803], [2.935934, 5.871921, 10.430712], [2.935893, 5.871869, 18.738621], [-4e-06, 2.935968, 2.122812], [5.871955, 2.935916, 10.430721], [5.871914, 2.935864, 18.73863], [2.935984, 5.871975, 6.185106], [2.935943, 5.871923, 14.493015], [5.871963, 2.93598, 6.185097], [5.871922, 2.935928, 14.493006], [5.871881, 2.935876, 22.800915], [1.033727, 1.86956, 24.387204], [1.033727, 1.86956, 32.691052], [1.033727, 1.86956, 40.9949], [3.969727, 1.066154, 25.45822], [3.969727, 1.066154, 33.762068], [3.969727, 1.066154, 42.065916], [3.96984, 1.066297, 0.535508], [1.902047, 4.80556, 24.387204], [1.902047, 4.80556, 32.691052], [1.902047, 4.80556, 40.9949], [4.838047, 4.002154, 25.45822], [4.838047, 4.002154, 33.762068], [4.838047, 4.002154, 42.065916], [4.83816, 4.002297, 0.535508], [0.809211, 0.235635, 26.998674], [0.809211, 0.235635, 35.302522], [0.809211, 0.235635, 43.60637], [2.126563, 3.171635, 26.998674], [2.126563, 3.171635, 35.302522], [2.126563, 3.171635, 43.60637], [1.033727, 1.86956, 29.610144], [1.033727, 1.86956, 37.913992], [1.033727, 1.86956, 46.21784], [3.969727, 1.066154, 28.539128], [3.969727, 1.066154, 36.842976], [3.969727, 1.066154, 45.146824], [1.902047, 4.80556, 29.610144], [1.902047, 4.80556, 37.913992], [1.902047, 4.80556, 46.21784], [4.838047, 4.002154, 28.539128], [4.838047, 4.002154, 36.842976], [4.838047, 4.002154, 45.146824], [5.062563, 5.636079, 22.84675], [5.062563, 5.636079, 31.150598], [5.062563, 5.636079, 39.454446], [5.062563, 5.636079, 47.758294], [3.745211, 2.700079, 31.150598], [3.745211, 2.700079, 39.454446], [3.745211, 2.700079, 47.758294], [5.871887, 5.871857, 24.922712], [5.871887, 5.871857, 33.22656], [5.871887, 5.871857, 41.530408], [2.935887, 2.935857, 24.922712], [2.935887, 2.935857, 33.22656], [2.935887, 2.935857, 41.530408], [2.936, 2.936, 0.0], [5.871887, 5.871857, 29.074636], [5.871887, 5.871857, 37.378484], [5.871887, 5.871857, 45.682332], [2.935887, 2.935857, 29.074636], [2.935887, 2.935857, 37.378484], [2.935887, 2.935857, 45.682332], [2.987106, 5.678895, 26.998674], [2.987106, 5.678895, 35.302522], [2.987106, 5.678895, 43.60637], [5.820668, 2.742895, 26.998674], [5.820668, 2.742895, 35.302522], [5.820668, 2.742895, 43.60637], [2.884668, 0.192819, 22.84675], [2.884668, 0.192819, 31.150598], [2.884668, 0.192819, 39.454446], [2.884668, 0.192819, 47.758294], [0.051106, 3.128819, 31.150598], [0.051106, 3.128819, 39.454446], [0.051106, 3.128819, 47.758294]]}, "structure_after_relaxing_A": {"symbols": ["O", "O", "O", "O", "O", "O", "O", "O", "O", "O", "O", "O", "O", "O", "O", "O", "O", "O", "O", "O", "O", "O", "O", "O", "O", "O", "O", "O", "O", "O", "O", "O", "O", "Zr", "Zr", "Zr", "Zr", "Zr", "Zr", "Zr", "Zr", "Ti", "Ti", "Ti", "Ba", "Ba", "Ba", "Ba", "Ba", "Ba", "Ba", "Ba", "Ba", "Ba", "Ba", "O", "O", "O", "O", "O", "O", "O", "O", "O", "O", "O", "O", "O", "O", "O", "O", "O", "O", "O", "O", "O", "O", "O", "O", "O", "O", "O", "O", "O", "O", "O", "O", "O", "O", "O", "O", "O", "O", "O", "Lu", "Lu", "Lu", "Lu", "Lu", "Lu", "Lu", "Lu", "Lu", "Lu", "Lu", "Lu", "Lu", "Bi", "Bi", "Bi", "Bi", "Bi", "Bi", "Bi", "Bi", "Bi", "Bi", "Bi", "Bi", "Bi"], "cell": [[5.872, 0.0, 0.0], [0.0, 5.872, 0.0], [-0.000113, -0.000143, 49.834256]], "positions": [[1.062143, 1.80177, 49.390264], [1.423953, 1.517184, 8.307397], [1.47893, 1.451436, 16.602862], [4.35472, 1.423937, 8.308306], [4.411287, 1.474943, 16.632234], [1.781206, 4.826528, 49.397127], [1.517198, 4.447959, 8.307513], [1.454695, 4.379832, 16.579585], [4.447965, 4.354712, 8.308421], [4.386873, 4.405332, 16.610501], [0.196198, 0.034046, 2.041231], [0.000557, 2e-05, 10.398988], [0.01651, -0.063518, 18.707285], [2.796858, 2.960137, 2.211123], [2.935397, 2.935863, 10.468049], [2.874957, 2.922938, 18.756356], [1.545305, 1.48547, 4.221074], [1.517803, 1.503471, 12.462295], [1.454514, 1.47429, 20.778852], [4.384397, 1.498341, 4.110941], [4.368394, 1.517787, 12.461529], [4.365239, 1.477418, 20.637689], [1.491163, 4.331362, 4.226552], [1.503483, 4.354058, 12.462198], [1.493961, 4.31504, 20.807454], [4.379486, 4.379104, 4.111755], [4.354074, 4.368373, 12.461433], [4.331641, 4.29319, 20.682093], [5.854772, 5.879108, 6.210113], [5.87132, 5.871824, 14.524739], [2.972494, 2.934887, 6.162987], [2.93648, 2.935981, 14.455678], [3.084705, 2.66465, 22.719593], [-0.100926, 0.02654, -0.048825], [5.871959, 5.871948, 8.307909], [5.874997, 5.86378, 16.615992], [2.935959, 2.935948, 8.307909], [2.933087, 2.933947, 16.598007], [5.851501, 5.83693, 4.152249], [5.871938, 5.871922, 12.461864], [5.923688, 5.913267, 20.759723], [2.867845, 2.895119, 4.150332], [2.935938, 2.935922, 12.461864], [2.995627, 3.003992, 20.704148], [2.924229, 5.821198, 2.200205], [2.935934, 5.871921, 10.430712], [2.953735, 5.891437, 18.752884], [-0.02833, 2.88608, 2.195722], [5.871955, 2.935916, 10.430721], [5.889243, 2.934686, 18.714898], [2.933389, 5.856867, 6.202698], [2.935943, 5.871923, 14.493015], [5.847825, 2.922118, 6.200648], [5.871922, 2.935928, 14.493006], [5.930076, 3.02464, 22.720188], [1.017404, 1.985641, 24.864586], [1.033727, 1.86956, 32.691052], [1.036916, 1.87038, 40.987972], [3.973275, 1.075314, 24.955072], [3.969727, 1.066154, 33.762068], [3.975389, 1.076644, 42.069887], [4.093092, 1.121058, 0.209029], [1.972385, 4.917338, 24.402887], [1.902047, 4.80556, 32.691052], [1.89793, 4.804855, 40.985753], [4.848416, 4.048083, 25.404354], [4.838047, 4.002154, 33.762068], [4.833337, 4.013833, 42.072409], [4.805732, 4.106892, 0.172066], [0.833764, 0.1904, 27.068], [0.809211, 0.235635, 35.302522], [0.83226, 0.253281, 43.597773], [2.176476, 3.362101, 27.02942], [2.126563, 3.171635, 35.302522], [2.109427, 3.184938, 43.597977], [1.029827, 1.902911, 29.618359], [1.033727, 1.86956, 37.913992], [1.087832, 1.848118, 46.286523], [3.953928, 1.10476, 28.501633], [3.969727, 1.066154, 36.842976], [3.986236, 1.087028, 45.145936], [1.892894, 4.829123, 29.612288], [1.902047, 4.80556, 37.913992], [1.908412, 4.821412, 46.246767], [4.720459, 4.124356, 28.440163], [4.838047, 4.002154, 36.842976], [4.85728, 4.012483, 45.161995], [5.441879, 5.853755, 22.819393], [5.048255, 5.650091, 31.159476], [5.062563, 5.636079, 39.454446], [5.13653, 5.682121, 47.737605], [3.76449, 2.717751, 31.156471], [3.745211, 2.700079, 39.454446], [3.704197, 2.702832, 47.713538], [6.01741, 5.890769, 24.970091], [5.871887, 5.871857, 33.22656], [5.879913, 5.87811, 41.529363], [2.897198, 3.03364, 24.909263], [2.935887, 2.935857, 33.22656], [2.929034, 2.94235, 41.53019], [2.979121, 2.975551, -0.020415], [5.83796, 5.902772, 29.081635], [5.871887, 5.871857, 37.378484], [5.9105, 5.889492, 45.670361], [2.97176, 2.958432, 29.100147], [2.935887, 2.935857, 37.378484], [2.913996, 2.957661, 45.669444], [2.996141, 5.628748, 26.998773], [2.987106, 5.678895, 35.302522], [3.009617, 5.69699, 43.616922], [5.911556, 2.787064, 26.878933], [5.820668, 2.742895, 35.302522], [5.803871, 2.756683, 43.608283], [3.21977, 0.382624, 22.956024], [2.871631, 0.200587, 31.149576], [2.884668, 0.192819, 39.454446], [2.885275, 0.238547, 47.801099], [0.075121, 3.141501, 31.162136], [0.051106, 3.128819, 39.454446], [0.005487, 3.139098, 47.818386]]}}, "run_times": ["r²SCAN relaxation of a strained layer in the DFT code, 4 runs (20 atoms): 45 to 225 s each on 16 vCPUs (AMD EPYC, Intel Xeon).", "r²SCAN bands and permittivity of a strained layer in the DFT code, 2 runs (20 atoms): 88 to 221 s each on 16 vCPUs (AMD EPYC, Intel Xeon).", "r²SCAN, HSE06, dielectric-dependent hybrid and spin–orbit levels of a strained layer in the DFT code, 2 runs (20 atoms): 223 to 324 s each on 16 vCPUs (Intel Xeon).", "r²SCAN relaxation of the superlattice (120 atoms): 565 s on 16 vCPUs (Intel Xeon)."]}